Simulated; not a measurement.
{"formula": "SnO2", "space_group": "P4_2/mnm", "property": "point defect", "of": {"defect": "Au on Sn's site"}, "method": {"name": "r²SCAN supercell at one k-point, searched from several starting structures in PBEsol, corrected for its size, and set against HSE06's band edges, with the energies of the states that are stable or nearly so from a larger supercell of 144 atoms", "program": "VASP 6.6.1, with our DFT code for the band edges and the permittivity, and pydefect 0.10.1 for the correction", "known_error": "Twenty-nine levels of Ti to Cu, nearly all in tetrahedral semiconductors, were 0.2 eV from measured ones on average, but both in gaps of over 3.5 eV were 0.8 too high; formation energies were 0.5 eV off for Schottky and Frenkel pairs, nearly all in halides, and a like calculation of neutral oxygen vacancies was 0.8 eV off; those tests had no larger supercell and no 4d or 5d guest."}, "notes": ["Charges from +1 to −3 were calculated, in a supercell of 72 atoms whose images lie 9.5 Å apart. There, at one mean-value k-point, away from Γ, VASP relaxed 20 defect structures with PBEsol, and then, with r²SCAN, the best at each charge that the defect held. A relaxation stops, often at its first step in the second functional, once it is predicted to gain under 4 meV more in the first or 8 meV in the second, and that gain is counted. One that runs out of steps may have up to 50 meV left. The size correction (after Kumagai and Oba) uses a static permittivity of 9.6 to 11.9 by axis.", "Where Au has a partly filled d or f shell, its levels are less sure, since r²SCAN misplaces such a shell.", "O₂ is taken as no richer than at 1000 K and 1 bar, and all else is at 0 K.", "Each charge's spin was chosen at a k-point that splits degenerate levels, and in PBEsol unless another came close there, so a higher one may be the true one. Only the nearest neighbours are listed, so longer bonds may be left out. HSE06 often makes so wide a gap too narrow, by a few tenths of an eV or, in the widest, by over 2 eV, so levels may lie further from one edge or both than is given, and one just inside the true gap may be missed. The edges' error also passes into the formation energies of charged states, and of those with a shallow or localised carrier.", "Spin–orbit coupling is left out, though it is strong in the 5d shell of Au, so any level or spin that involves that shell is less sure.", "The remaining notes are on the crystal's structure and ground state.", "The gap of an oxide of Zn, Cd, In or tetravalent Sn in r²SCAN is often half the real one."], "caution": "Some of these results are doubtful; see the notes after them.", "structure": {"cell": {"a": 4.76, "c": 3.201}, "sites": [["Sn", "2a", 0, 0, 0], ["O", "4f", 0.3059, 0.3059, 0]], "relaxed_in": "r²SCAN", "starting_structure": "a measured one from the Crystallography Open Database"}, "values": {"host_band_gap_eV": 2.84, "stable_charges": [1, 0], "further_charges_may_be_stable": true, "transition_levels": [{"charges": "+1/0", "above_valence_band_eV": null, "below_conduction_band_eV": null}], "formation_energy_with_fermi_level_at_valence_band_top_eV": {"+1": 1.31, "0": null, "-1": 6.02}, "formation_energy_with_fermi_level_in_mid_gap_eV": 2.73, "growth_for_these_energies": {"favours_the_defect": "most", "chemical_potentials_from_elements_at_0_K_eV": {"Au": 0.0, "Sn": -3.41}, "in_equilibrium_with": ["elemental Au", "O₂ gas at 1000 K and 1 bar"]}, "unpaired_electrons": {"+1": 0, "0": 1}}, "ground_state": {"method": "r²SCAN", "program": "our DFT code", "energy_above_hull_meV_per_atom": 0, "magnetic_order": "none"}, "notes_on_the_results": {"notes": ["Aligned by the mean electrostatic potential, HSE06's valence-band top lies 0.90 eV below r²SCAN's, and its conduction-band bottom 0.15 eV above r²SCAN's, whose gap is 1.80 eV with the supercell's settings. These values leave out spin–orbit coupling, which hardly changes the ground state's gap. Unless it is said below, a deep level stays put while those edges move, so its depth changes by that edge's shift.", "With r²SCAN, VASP also relaxed the states that are stable or nearly so in a larger supercell, of 144 atoms whose images lie 13.5 Å apart, and corrected them likewise. That changed their energies by +0.05 eV at +1 and −0.01 eV at 0 with the electron trapped. The results include those changes, while the structures, the relaxation that follows a capture and any other state's energy are the first cell's. Counting from the valence-band top, the first cell alone gave (+1/0) at 1.49 eV. Not all of that is settled.", "It isn't known whether the defect can turn negative.", "At a charge of +1, it has 6 O at 2.01 Å, where Sn had 6 O at 2.06 Å. At a charge of 0 the defect has the localised electron. 37% of its orbital is on one Au, with 35% in all on two O nearby. The Au's 6 bonds to O, of 2.01 Å, lengthen by between 0.01 and 0.17 Å.", "The following capture's numbers are only for information, and aren't settled, since the energy of one of its two charges isn't. At a charge of 0 the defect can capture a hole from the valence-band top, which frees 1.44 eV. The atoms then move, by 1.5 amu^½ Å in mass-weighted distance, and give 0.79 eV to phonons, so the emission peaks at 0.65 eV. Of that relaxation, 0.26 eV is the correction for the cell's size, mostly for the ions' polarisation beyond it. The motion and its forces are only those within the cell. By the forces that set off that motion, the phonons' mean energy is 58 meV, and so the Huang–Rhys factor is 14. That makes the band 0.51 eV wide at half its height in the cold, and 0.56 eV at 300 K. The two states' parabolas cross 0.13 eV up, which is the classical barrier to capture without light. Any error in HSE06's gap passes into these energies.", "At a charge of 0 the electron settles deeply on Au, whose empty levels r²SCAN may put far too low, so that charge's energy and levels aren't settled.", "These numbers aren't settled, and are only for information. With the Fermi level at the valence-band top, the formation energy came out at 2.75 eV at a charge of 0. A localised carrier's energy is from an orbital of the distorted cell without it, and moves with its band edge from r²SCAN to HSE06. Counted from the valence-band top, the runs put the level (+1/0) at 1.44 eV.", "With the Fermi level at the valence-band top, the formation energy is 9.85 eV at a charge of −2. By these runs that charge is never stable, and in a larger cell the defect may not keep it.", "The functionals r²SCAN, HSE06 and DD-RSH-CAM agree that this defect can turn positive (a donor level), but not on whether it can also turn negative (an acceptor level): in r²SCAN it is stable at a charge of +1 and 0; in HSE06 and DD-RSH-CAM at +1, 0 and −1. A level counts here however deep it is, and needn't dope the crystal. Further charges may be stable in each. Of the levels that can be compared, (0/−1) differs most: HSE06 and DD-RSH-CAM put it 88% and 74% of the way up their gaps, and differ by 14% of the gap. Levels that aren't settled in r²SCAN are left out of this comparison, and the functionals may differ more on those. These results aren't independent: each hybrid starts from r²SCAN's structures and spins and tries no other charge, and r²SCAN takes HSE06's band edges.", "Across a series of dopants on Sn's site in this crystal, r²SCAN, HSE06 and DD-RSH-CAM only partly agree on the trend of the levels that all three give as values. Among 12 dopants, 15 pairs of those levels have the same charges and lie at least 5% of the gap apart in some functional, and all three put 10 of these pairs in the same order. That leaves out any level that one of them doesn't settle, on which they may agree less. On whether a dopant can turn positive, negative, both or neither anywhere in the gap, they agree for 8 of the 12 whose stable charges all three give."]}, "run_times": {"this_property": ["Our DFT code, r²SCAN single point (6 atoms, 175 k-points): 2 s on 4 vCPUs (AMD EPYC).", "Our DFT code, HSE06 single point (6 atoms, 175 k-points): 9 s on 16 vCPUs (AMD EPYC).", "Our DFT code, r²SCAN single point with band energies (6 atoms, 250 k-points, bands at 4 k-points): 5 s on 4 vCPUs (AMD EPYC).", "Our DFT code, r²SCAN DFPT Γ-point phonons, permittivity and Born charges with their ground state (6 atoms, 192 k-points, further k-points of its own for the field's response): 4 s on one H100 GPU.", "pydefect, finite-size charge corrections, 30 runs: 2 to 5 s each on 4 vCPUs, summing to 81 s.", "Its runs, timed or not, include those on the perfect crystal, and any on an element, but not those behind its hull of competing phases."]}}